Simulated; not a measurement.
{"formula": "BeP2", "space_group": "P4_12_12", "property": "band gap under pressure", "method": {"name": "r²SCAN, from cells of slightly less and more volume with the shape and atoms relaxed, at 0 K", "program": "dft", "known_error": "In our tests of r²SCAN on nine mostly stiff crystals without moments, the gap's dE/d ln V was on average 1.0 eV from the measured one and its dE/dP 7 meV per GPa, though a soft crystal's error per GPa can be many times that."}, "notes": ["The remaining notes are on the crystal's structure and ground state.", "The gap in r²SCAN is typically 20 to 30% too narrow, by our tests."], "structure": {"cell": {"a": 4.798, "c": 17.114}, "sites": [["Be", "8b", 0.1467, 0.343, 0.303], ["P", "8b", 0.0083, 0.9827, 0.6257], ["P", "8b", 0.1696, 0.6798, 0.0525]], "relaxed_in": "r²SCAN", "starting_structure": "a guess, made by putting other elements into another crystal's structure, and relaxing or resizing it with learned potentials"}, "values": {"gap_slope_with_pressure_meV_per_GPa": -16.9, "gap_slope_with_log_volume_eV": 1.48, "least_direct_gap_slope_with_log_volume_eV": 1.12, "hydrostatic_bulk_modulus_GPa": 87.2}, "ground_state": {"method": "r²SCAN", "program": "dft", "energy_above_hull_meV_per_atom": 22, "band_gap_eV": 1.54, "magnetic_order": "none"}, "notes_on_the_results": {"notes": ["With 2% less and more volume (steps of 0.02 in ln V), and the shape and atoms relaxed, the pressure changes by +1.81 and −1.68 GPa, which is a bulk modulus of 87.2 GPa. Each 1% of volume changes a by 0.31% and c by 0.37%.", "The r²SCAN gap changes by −30 meV when squeezed and by +29 meV when stretched, so dE/d ln V is 1.48 eV and dE/dP is −16.9 meV per GPa.", "The least direct gap changes by −22 meV when squeezed and by +22 meV when stretched, so its dE/d ln V is 1.12 eV and its dE/dP is −12.8 meV per GPa.", "The remaining notes are on the crystal's structure and ground state.", "The crystal lies 22 meV per atom above another structure of this formula, one from the Materials Project in space group C2/c."]}, "run_times": {"this_property": ["r²SCAN relaxation in a fixed cell, 5 runs (24 atoms, 128 k-points): from 11 s (1 step) to 23 s (4 steps) on 16 vCPUs (AMD EPYC), summing to 88 s.", "r²SCAN single point with band energies, 3 runs (24 atoms, 32 k-points, bands at 26 k-points): 10 to 14 s each on 16 vCPUs (AMD EPYC), summing to 36 s.", "Together these used 33 vCPU-minutes."]}}